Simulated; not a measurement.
{"formula": "K3MnSc3Se8", "space_group": "R-3m", "property": "effective masses", "method": {"name": "r²SCAN+rVV10 without spin–orbit coupling or phonons, as the bare bands' conductivity masses, averaged over each edge's carriers at 300 K", "program": "The DFT code and BoltzTraP2 26.3.1", "known_error": "We have no test on magnets, whose masses depend strongly on the functional."}, "notes": ["A carrier's mass is the harmonic mean over directions.", "The distance to the next band is the least at one k-point, among the states within 0.1 eV of the edge.", "The masses are averaged over magnetic domains.", "The moments are held in their order, which a real crystal may have lost at 300 K. Another order, even of nearly the same energy, can halve or double a heavy mass.", "The remaining notes are on the crystal's structure and ground state.", "r²SCAN+rVV10 can choose the wrong magnetic order, or give one to a crystal that really has none."], "caution": "Some of these results are doubtful; see the notes after them.", "structure": {"cell": {"a": 7.739, "c": 22.995}, "sites": [["K", "9d", 0.5, 0, 0.5], ["Mn", "3a", 0, 0, 0], ["Sc", "9e", 0.5, 0, 0], ["Se", "6c", 0, 0, 0.2675], ["Se", "18h", 0.1585, 0.8415, 0.0628]], "relaxed_in": "r²SCAN+rVV10", "starting_structure": "a calculated one from the Alexandria database"}, "values": {"electron_mass_mₑ": 0.87, "electron_masses_by_direction_mₑ": {"in the ab plane": 0.66, "along c": 2.6}, "electron_density_of_states_mass_mₑ": 0.93, "effective_density_of_conduction_states_at_300_K_per_cm3": 2.3e+19, "distance_to_the_next_conduction_band_of_its_spin_eV": 0.34, "hole_mass_mₑ": 0.61, "hole_masses_by_direction_mₑ": {"in the ab plane": 0.42, "along c": 7.2}, "hole_density_of_states_mass_mₑ": 1.5, "effective_density_of_valence_states_at_300_K_per_cm3": 4.4e+19, "distance_to_the_next_valence_band_of_its_spin_eV": 0.0}, "ground_state": {"method": "r²SCAN+rVV10", "program": "dft", "energy_above_hull_meV_per_atom": 45, "magnetic_order": "antiferromagnetic"}, "notes_on_the_results": {"notes": ["Two bands of one spin meet at the valence top, to within 5 meV.", "The gap of these bands, 0.20 eV, is well under HSE06's, 0.48, but HSE06 can overstate the gaps of such compounds, so either may be the nearer.", "The real crystal may be a metal, without these band edges.", "The magnetic cell is twice as large as the crystal's primitive cell. That folds the bands, so the next band can be the same one, brought from another wavevector.", "The remaining notes are on the crystal's structure and ground state.", "Calculated moments can open a gap as narrow as this crystal's in one that is really a metal, as r²SCAN's do in TaSe₂, though a real gap may also be wider."]}, "run_times": {"this_property": ["r²SCAN+rVV10 single point with band energies, 6 runs (30 atoms, 160 k-points, spin-polarised): from 1.7 min (bands at 25 k-points) to 11 min (bands at 320 k-points) on 16 vCPUs (Intel Xeon), summing to 40 min.", "BoltzTraP2, band interpolation and Boltzmann transport (30 atoms, 10 bands, 690 irreducible k-points): 11 s on 4 vCPUs (AMD EPYC).", "Together these used 11 vCPU-hours."]}}